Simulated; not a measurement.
{"formula": "GeF2", "space_group": "Pnma", "property": "electric field gradients and quadrupole couplings", "method": {"name": "r²SCAN+rVV10", "program": "dft", "known_error": "In our tests on 74 crystals, 83 quadrupole couplings of various elements lay typically 10% from the measured ones, and within 25% four times in five, though small ones can be far off."}, "notes": ["The gradients are for atoms at rest. Vzz is the tensor's principal value of largest size. A coupling is the size of eQVzz/h, for the isotope's tabulated quadrupole moment Q (Stone, IAEA, INDC(NDS)-0833, 2021). A site's number counts its element's sites in the structure's order.", "The remaining notes are on the crystal's structure and ground state.", "The gap of a halide in r²SCAN+rVV10 is typically 25 to 35% too narrow, by our tests."], "caution": "The crystal's structure or ground state is in some doubt; see the notes after the results.", "structure": {"cell": {"a": 8.271, "b": 5.224, "c": 4.285}, "sites": [["Ge", "4c", 0.1131, 0.25, 0.2612], ["F", "4a", 0, 0, 0], ["F", "4c", 0.2781, 0.25, 0.9819]], "relaxed_in": "r²SCAN+rVV10", "starting_structure": "a calculated one from the Materials Project"}, "values": {"sites": {"Ge": {"Vzz_1e21_V_per_m2": -19.4, "asymmetry": 0.31, "Vzz_axis": "at 30° to its shortest bond (to F)", "isotope": "73Ge", "quadrupole_coupling_size_MHz": 91.8, "highest_NQR_line_MHz": 15.2}, "F1": {"Vzz_1e21_V_per_m2": 15.3, "asymmetry": 0.08}, "F2": {"Vzz_1e21_V_per_m2": 9.58, "asymmetry": 0.23}}}, "ground_state": {"method": "r²SCAN+rVV10", "program": "dft", "energy_above_hull_meV_per_atom": 28, "magnetic_order": "none"}, "notes_on_the_results": {"notes": ["By Löwdin's projections, Ge's p orbital along the axis of Vzz holds 0.57 electrons, and the two across it 0.34 each on average. These counts move charge from anions to cations, so they compare only between sites with like neighbours, and to about 0.03 electron. In our tests such counts followed large changes of a gradient, but not always those of about 10%.", "The remaining notes are on the crystal's structure and ground state.", "Another structure of this formula, a measured one (COD 1528938) in space group P2_12_12_1, lies 7 meV per atom below the crystal."]}, "run_times": {"this_property": ["r²SCAN+rVV10 single point with electric field gradients (12 atoms, 210 k-points): 12 s on 4 vCPUs (AMD EPYC).", "r²SCAN+rVV10 single point (12 atoms, 210 k-points): 16 s on 4 vCPUs (AMD EPYC).", "Together these used 1.9 vCPU-minutes."]}}